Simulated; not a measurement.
{"formula": "V4W3Mo4", "space_group": "C2/m", "property": "orbital make-up of the electronic states", "method": {"name": "r²SCAN, with Löwdin's projections of the states", "program": "our DFT code", "known_error": "In our tests on 61 crystals, our DFT code and VASP agreed within 0.05 eV on a centre and 1 point on a share nine times in ten, but another choice of orbitals often changes a share by 10 to 60% of itself, and typically moves a centre by 0.1 eV, or by 0.3 for an early metal's d and 0.7 for a metal's p."}, "notes": ["Our DFT code projects the states on free atoms' orbitals, made orthogonal by Löwdin's method, and our own script averages over energy, so counts and shares are approximate.", "A shell's centre is the mean energy of the middle 80% of its filled states, over all its element's atoms, and its marks are the means around their 10% and 90% points. Its count includes its share of the bonds, so a formally empty shell has one too.", "Energies are from the Fermi level, and states are counted down to −17 eV. A shell may have gaps between its marks, so its centre is a mean and needn't be a level. Weight in a distant band can pull a mark far out, and the centre too.", "Densities of states are of both spins, and are converged to about 5%, except beside narrow peaks and in dips. Those at the Fermi level are averaged over about 0.1 eV, so beside a steep edge they take in its tail.", "The rest of the states lies in shells that aren't named, such as most elements' outer s, or in no orbital, as between the atoms. Most metals' empty p shells aren't projected on, so their neighbours' counts and shares take in part of that weight.", "These states are calculated without spin–orbit coupling, which would split W 5d."], "values": {"filled_shells": {"V 3d": {"electrons_per_atom": 3.9, "centre_eV": -1.6, "lower_mark_eV": -3.7, "upper_mark_eV": -0.4}, "W 5d": {"electrons_per_atom": 5.0, "centre_eV": -2.54, "lower_mark_eV": -4.3, "upper_mark_eV": -0.8}, "Mo 4d": {"electrons_per_atom": 5.3, "centre_eV": -2.55, "lower_mark_eV": -4.4, "upper_mark_eV": -0.8}}, "states_at_the_fermi_level_per_eV_per_atom": 0.51, "mean_states_per_eV_per_atom_in_ranges_from_the_fermi_level": {"−1.5 to 0 eV": 1.18, "−0.3 to 0 eV": 0.65, "0 to 0.3 eV": 0.47, "0 to 1.5 eV": 0.63}, "shares_at_the_fermi_level_percent": {"V 3d": 44, "Mo 4d": 21, "W 5d": 16, "the rest": 20}, "states_at_the_fermi_level_per_eV_per_atom_of_its_element": {"V 3d": 0.62, "W 5d": 0.29, "Mo 4d": 0.3}}, "structure": {"cell": {"a": 27.784, "b": 4.354, "c": 2.701, "beta": 93.78}, "sites": [["V", "4i", 0.1819, 0, 0.4601], ["V", "4i", 0.4556, 0, 0.6334], ["W", "2a", 0, 0, 0], ["W", "4i", 0.3637, 0, 0.914], ["Mo", "4i", 0.0909, 0, 0.7262], ["Mo", "4i", 0.2729, 0, 0.1802]], "relaxed_in": "r²SCAN", "starting_structure": "a calculated one from the Alexandria database"}, "ground_state": {"method": "r²SCAN", "program": "our DFT code", "energy_above_hull_meV_per_atom": 15, "magnetic_order": "none"}, "notes_on_the_results": {"notes": ["Within 1.5 eV of the Fermi level the density of states, per eV and atom and averaged over about 0.1 eV, is highest (1.43) at −1.20 eV. It stays above half of that from −2.83 to −0.23 eV, which reaches beyond those 1.5 eV. Within 1.5 eV of the Fermi level it is lowest (0.44) at +0.40 eV."]}, "run_times": {"this_property": ["Our DFT code, r²SCAN single point with density of states (11 atoms, 832 k-points, 5,400-point k-mesh for the density of states): 1.8 min on 16 vCPUs (AMD EPYC)."]}}